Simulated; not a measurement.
{"formula": "BaCrSe2F", "space_group": "P2_1/m", "property": "band gap and magnetic moments under pressure", "method": {"name": "r²SCAN, from cells of slightly less and more volume with the shape and atoms relaxed, at 0 K", "program": "dft", "known_error": "In our tests of r²SCAN on nine mostly stiff crystals without moments, the gap's dE/d ln V was on average 1.0 eV from the measured one and its dE/dP 7 meV per GPa, though a soft crystal's error per GPa can be many times that, and those tests say nothing of a magnet's slopes."}, "notes": ["The remaining notes are on the crystal's structure and ground state.", "r²SCAN can choose the wrong magnetic order, or give one to a crystal that really has none."], "caution": "Some of these results are doubtful; see the notes after them.", "values": {"gap_slope_with_pressure_meV_per_GPa": -1.7, "gap_slope_with_log_volume_eV": 0.09, "least_direct_gap_slope_with_log_volume_eV": 0.4, "log_moment_slope_with_log_volume": 0.32, "hydrostatic_bulk_modulus_GPa": 53.5}, "structure": {"cell": {"a": 7.198, "b": 3.954, "c": 8.444, "beta": 106.55}, "sites": [["Ba", "2e", 0.1856, 0.25, 0.3118], ["Cr", "2e", 0.3298, 0.25, 0.8355], ["Se", "2e", 0.6629, 0.25, 0.3621], ["Se", "2e", 0.6896, 0.25, 0.9678], ["F", "2e", 0.0448, 0.25, 0.7544]], "relaxed_in": "r²SCAN", "starting_structure": "a calculated one from the Alexandria database"}, "ground_state": {"method": "r²SCAN", "program": "dft", "energy_above_hull_meV_per_atom": 31, "band_gap_eV": 1.27, "magnetic_order": "ferromagnetic", "kind_of_order_is_decided_in_this_method": false}, "notes_on_the_results": {"notes": ["With 2% less and more volume (steps of 0.02 in ln V), and the shape and atoms relaxed, in the same magnetic order, the pressure changes by +1.11 and −1.03 GPa, which is a bulk modulus of 53.5 GPa. Each 1% of volume changes a by 0.36%, b by 0.19% and c by 0.50%, and the angles too.", "The r²SCAN gap changes by −5 meV when squeezed and by −2 meV when stretched, so dE/d ln V is 0.09 eV and dE/dP is −1.7 meV per GPa. The two sides differ, so that slope is rough.", "The least direct gap changes by −11 meV when squeezed and by +5 meV when stretched, so its dE/d ln V is 0.40 eV and its dE/dP is −7.4 meV per GPa. The two sides differ, so that slope is rough.", "The integral of the spin density's size, which is 0.72 μB per atom, changes by −0.64% when squeezed and by +0.65% when stretched, so d ln m/d ln V is 0.32. The net moment doesn't change.", "A slope of under 1 eV in the volume is within the method's error, so even its sign is unsure.", "The remaining notes are on the crystal's structure and ground state.", "The magnetic order is undecided, since the lowest states are too close to rank with confidence.", "The gap depends on the order: in r²SCAN and on the same k-points, another state, with opposed spins and no net moment, has a gap that is 0.06 eV wider.", "Without a U, the gap in r²SCAN of a compound with moments on an open d shell can be several times too narrow."]}, "run_times": {"this_property": ["r²SCAN relaxation in a fixed cell, 9 runs (10 atoms, 168 k-points, spin-polarised): from 17 s (1 step) to 39 s (4 steps) on 16 vCPUs (AMD EPYC), summing to 4.1 min.", "r²SCAN single point with band energies, 3 runs (10 atoms, 168 k-points, bands at 49 k-points, spin-polarised): 16 to 21 s each on 16 vCPUs (AMD EPYC), summing to 55 s.", "Together these used 80 vCPU-minutes."]}}